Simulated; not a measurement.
{"series": "Core levels after adsorption of Hhfac on hydroxylated crystalline oxides", "what_changes": "the oxide", "about": "These values are gathered from the members' own records, and the series may have further members that aren't given here. A pair of members is compared in the methods that have both. The methods disagree on it if two put it in opposite orders, each by more than any stated margin, and it's otherwise too close to tell if one is within that margin. Signs are counted likewise. A percentage is null where the mean size is within the margin. Agreement between methods doesn't show that they're right.", "quantities": [{"quantity": "F 1s binding energy from the clean face's vacuum level, in eV", "methods_and_checks": ["Plane-wave PAW DFT in VASP 6.6.1, as the difference of total energies with and without a core hole, corrected on a surface for the hole's periodic images. Each functional takes the same structure, which r²SCAN+rVV10 in our DFT code relaxed, mostly from a learned potential's proposal. Each element's binding energies are tied to one measured line, so the functionals' agreement on their size shows little, and it's their changes between members that test them. The runs have a frozen core, and on our test molecules r²SCAN's 2p shifts of Al, Si, P and S were on average 6 to 7% larger than all-electron PySCF's, by up to 0.6 eV, and some metals' were off by as large a share or more. A small shift whose initial- and final-state parts nearly cancel can be off by a larger one. A member with unlike atoms of an element gives the sort that its note names. Unless the quantity names an element, that atom can be of another element from one member to the next, as the one that binds comes first. Outside metals each face has its own zero, its vacuum level, so a change of binding energy between faces includes that of their potentials, and spectra wouldn't show it as it stands. Members can differ in their site and coverage, and their own records have the known errors."], "members": [{"member": "hydroxylated α-Al₂O₃(0001), with 15.3 bridging OH per nm²", "note": "1s of F in Hhfac (which has no bond to the surface), bonded to C; its own record has a doubt; its sort is unchecked against measurements. Its energy was slow to settle, probably as electrons drifted into a level that the hole pulls down, so every functional's value may include some or all of that transfer. Its values, but for PBEsol's, are from a second start, which stops sooner, with less transfer of electrons, and where a transfer is real the first may be the better.", "HSE06": 693.56, "PBEsol": 693.39}, {"member": "α-cristobalite SiO₂(101) with 4.9 single silanols per nm²", "note": "1s of F in Hhfac (which has no bond to the surface), bonded to C; its sort is unchecked against measurements", "r²SCAN": 694.49, "HSE06": 694.56, "PBEsol": 694.42}, {"member": "hydroxylated wurtzite ZnO(0001), with 5.6 bridging OH per nm²", "note": "1s of F in Hhfac, bonded to C; its own record has a doubt; its sort is unchecked against measurements", "r²SCAN": 691.19, "HSE06": 691.22, "PBEsol": 691.14}, {"member": "hydroxylated monoclinic ZrO₂(-111), with 4.5 bridging OH per nm²", "note": "1s of F in Hhfac, bonded to C; its sort is unchecked against measurements", "r²SCAN": 692.82, "HSE06": 692.85, "PBEsol": 692.76}, {"member": "hydroxylated hexagonal La₂O₃(0001), with 10.0 OH per nm²", "note": "1s of F in Hhfac, bonded to C; its own record has a doubt; its sort is unchecked against measurements. Its energy was slow to settle, as La₂O₃'s is without a hole too.", "r²SCAN": 692.04, "HSE06": 692.07, "PBEsol": 691.98}, {"member": "hydroxylated monoclinic HfO₂(-111), with 2.3 terminal OH and 2.3 bridging OH per nm²", "note": "1s of F in Hhfac, bonded to C, and to Hf of the surface; its sort is unchecked against measurements", "r²SCAN": 693.04, "HSE06": 693.06, "PBEsol": 692.92}]}, {"quantity": "shift from free Hhfac's F bonded to C, in eV", "methods_and_checks": ["Plane-wave PAW DFT in VASP 6.6.1, as the difference of total energies with and without a core hole, corrected on a surface for the hole's periodic images. Each functional takes the same structure, which r²SCAN+rVV10 in our DFT code relaxed, mostly from a learned potential's proposal. Each element's binding energies are tied to one measured line, so the functionals' agreement on their size shows little, and it's their changes between members that test them. The runs have a frozen core, and on our test molecules r²SCAN's 2p shifts of Al, Si, P and S were on average 6 to 7% larger than all-electron PySCF's, by up to 0.6 eV, and some metals' were off by as large a share or more. A small shift whose initial- and final-state parts nearly cancel can be off by a larger one. A member with unlike atoms of an element gives the sort that its note names. Unless the quantity names an element, that atom can be of another element from one member to the next, as the one that binds comes first. Outside metals each face has its own zero, its vacuum level, so a change of binding energy between faces includes that of their potentials, and spectra wouldn't show it as it stands. Members can differ in their site and coverage, and their own records have the known errors."], "members": [{"member": "hydroxylated α-Al₂O₃(0001), with 15.3 bridging OH per nm²", "note": "1s of F in Hhfac (which has no bond to the surface), bonded to C; counted from free Hhfac's F bonded to C (the mean of 6 such atoms, at 694.49 eV in r²SCAN, which lie from 694.41 to 694.63); its own record has a doubt; its sort is unchecked against measurements. Its energy was slow to settle, probably as electrons drifted into a level that the hole pulls down, so every functional's value may include some or all of that transfer. Its values, but for PBEsol's, are from a second start, which stops sooner, with less transfer of electrons, and where a transfer is real the first may be the better.", "HSE06": -0.97, "PBEsol": -1.06}, {"member": "α-cristobalite SiO₂(101) with 4.9 single silanols per nm²", "note": "1s of F in Hhfac (which has no bond to the surface), bonded to C; counted from free Hhfac's F bonded to C (the mean of 6 such atoms, at 694.49 eV in r²SCAN, which lie from 694.41 to 694.63); its sort is unchecked against measurements", "r²SCAN": 0.01, "HSE06": 0.02, "PBEsol": -0.03}, {"member": "hydroxylated wurtzite ZnO(0001), with 5.6 bridging OH per nm²", "note": "1s of F in Hhfac, bonded to C; counted from free Hhfac's F bonded to C (the mean of 6 such atoms, at 694.49 eV in r²SCAN, which lie from 694.41 to 694.63); its own record has a doubt; its sort is unchecked against measurements", "r²SCAN": -3.3, "HSE06": -3.32, "PBEsol": -3.31}, {"member": "hydroxylated monoclinic ZrO₂(-111), with 4.5 bridging OH per nm²", "note": "1s of F in Hhfac, bonded to C; counted from free Hhfac's F bonded to C (the mean of 6 such atoms, at 694.49 eV in r²SCAN, which lie from 694.41 to 694.63); its sort is unchecked against measurements", "r²SCAN": -1.67, "HSE06": -1.68, "PBEsol": -1.69}, {"member": "hydroxylated hexagonal La₂O₃(0001), with 10.0 OH per nm²", "note": "1s of F in Hhfac, bonded to C; counted from free Hhfac's F bonded to C (the mean of 6 such atoms, at 694.49 eV in r²SCAN, which lie from 694.41 to 694.63); its own record has a doubt; its sort is unchecked against measurements. Its energy was slow to settle, as La₂O₃'s is without a hole too.", "r²SCAN": -2.44, "HSE06": -2.46, "PBEsol": -2.46}, {"member": "hydroxylated monoclinic HfO₂(-111), with 2.3 terminal OH and 2.3 bridging OH per nm²", "note": "1s of F in Hhfac, bonded to C, and to Hf of the surface; counted from free Hhfac's F bonded to C (the one at 694.42 eV in r²SCAN, 1.35 Å from its heavy neighbour); its sort is unchecked against measurements", "r²SCAN": -1.38, "HSE06": -1.42, "PBEsol": -1.46}]}, {"quantity": "O 1s binding energy from the clean face's vacuum level, in eV", "methods_and_checks": ["Plane-wave PAW DFT in VASP 6.6.1, as the difference of total energies with and without a core hole, corrected on a surface for the hole's periodic images. Each functional takes the same structure, which r²SCAN+rVV10 in our DFT code relaxed, mostly from a learned potential's proposal. Each element's binding energies are tied to one measured line, so the functionals' agreement on their size shows little, and it's their changes between members that test them. The runs have a frozen core, and on our test molecules r²SCAN's 2p shifts of Al, Si, P and S were on average 6 to 7% larger than all-electron PySCF's, by up to 0.6 eV, and some metals' were off by as large a share or more. A small shift whose initial- and final-state parts nearly cancel can be off by a larger one. A member with unlike atoms of an element gives the sort that its note names. Unless the quantity names an element, that atom can be of another element from one member to the next, as the one that binds comes first. Outside metals each face has its own zero, its vacuum level, so a change of binding energy between faces includes that of their potentials, and spectra wouldn't show it as it stands. Members can differ in their site and coverage, and their own records have the known errors."], "members": [{"member": "hydroxylated α-Al₂O₃(0001), with 15.3 bridging OH per nm²", "note": "1s of O in Hhfac (which has no bond to the surface), bonded to C; its own record has a doubt; its sort is unchecked against measurements. Its energy was slow to settle, probably as electrons drifted into a level that the hole pulls down, so every functional's value may include some or all of that transfer. Its values, but for PBEsol's, are from a second start, which stops sooner, with less transfer of electrons, and where a transfer is real the first may be the better.", "HSE06": 537.48, "PBEsol": 537.3}, {"member": "α-cristobalite SiO₂(101) with 4.9 single silanols per nm²", "note": "1s of O in Hhfac (which has no bond to the surface), bonded to H and C; its sort is unchecked against measurements", "r²SCAN": 540.51, "HSE06": 540.51, "PBEsol": 540.43}, {"member": "hydroxylated wurtzite ZnO(0001), with 5.6 bridging OH per nm²", "note": "1s of O in Hhfac, bonded to C, and to 2 Zn of the surface; its own record has a doubt; its sort is unchecked against measurements", "r²SCAN": 534.52, "HSE06": 534.39, "PBEsol": 534.62}, {"member": "hydroxylated monoclinic ZrO₂(-111), with 4.5 bridging OH per nm²", "note": "1s of O in Hhfac, bonded to C, and to Zr of the surface; its sort is unchecked against measurements", "r²SCAN": 536.27, "HSE06": 536.26, "PBEsol": 536.34}, {"member": "hydroxylated hexagonal La₂O₃(0001), with 10.0 OH per nm²", "note": "1s of O in Hhfac, bonded to H and C, and to La of the surface; its own record has a doubt; its sort is unchecked against measurements. Its energy was slow to settle, as La₂O₃'s is without a hole too.", "r²SCAN": 536.23, "HSE06": 536.24, "PBEsol": 536.19}, {"member": "hydroxylated monoclinic HfO₂(-111), with 2.3 terminal OH and 2.3 bridging OH per nm²", "note": "1s of O in Hhfac, bonded to C, and to Hf of the surface; its sort is unchecked against measurements", "r²SCAN": 536.82, "HSE06": 536.75, "PBEsol": 536.83}]}, {"quantity": "shift from free Hhfac's O bonded to C, in eV", "methods_and_checks": ["Plane-wave PAW DFT in VASP 6.6.1, as the difference of total energies with and without a core hole, corrected on a surface for the hole's periodic images. Each functional takes the same structure, which r²SCAN+rVV10 in our DFT code relaxed, mostly from a learned potential's proposal. Each element's binding energies are tied to one measured line, so the functionals' agreement on their size shows little, and it's their changes between members that test them. The runs have a frozen core, and on our test molecules r²SCAN's 2p shifts of Al, Si, P and S were on average 6 to 7% larger than all-electron PySCF's, by up to 0.6 eV, and some metals' were off by as large a share or more. A small shift whose initial- and final-state parts nearly cancel can be off by a larger one. A member with unlike atoms of an element gives the sort that its note names. Unless the quantity names an element, that atom can be of another element from one member to the next, as the one that binds comes first. Outside metals each face has its own zero, its vacuum level, so a change of binding energy between faces includes that of their potentials, and spectra wouldn't show it as it stands. Members can differ in their site and coverage, and their own records have the known errors."], "members": [{"member": "hydroxylated α-Al₂O₃(0001), with 15.3 bridging OH per nm²", "note": "1s of O in Hhfac (which has no bond to the surface), bonded to C; counted from free Hhfac's O bonded to C; its own record has a doubt; its sort is unchecked against measurements. Its energy was slow to settle, probably as electrons drifted into a level that the hole pulls down, so every functional's value may include some or all of that transfer. Its values, but for PBEsol's, are from a second start, which stops sooner, with less transfer of electrons, and where a transfer is real the first may be the better.", "HSE06": -1.43, "PBEsol": -1.64}, {"member": "α-cristobalite SiO₂(101) with 4.9 single silanols per nm²", "note": "1s of O in Hhfac (which has no bond to the surface), bonded to C; counted from free Hhfac's O bonded to C; its sort is unchecked against measurements", "r²SCAN": 0.01, "HSE06": 0.02, "PBEsol": -0.04}, {"member": "hydroxylated wurtzite ZnO(0001), with 5.6 bridging OH per nm²", "note": "1s of O in Hhfac, bonded to C, and to 2 Zn of the surface; counted from free Hhfac's O bonded to C; its own record has a doubt; its sort is unchecked against measurements", "r²SCAN": -4.38, "HSE06": -4.52, "PBEsol": -4.33}, {"member": "hydroxylated monoclinic ZrO₂(-111), with 4.5 bridging OH per nm²", "note": "1s of O in Hhfac, bonded to C, and to Zr of the surface; counted from free Hhfac's O bonded to C; its sort is unchecked against measurements", "HSE06": -2.65, "PBEsol": -2.61}, {"member": "hydroxylated hexagonal La₂O₃(0001), with 10.0 OH per nm²", "note": "1s of O in Hhfac, bonded to C; counted from free Hhfac's O bonded to C; its own record has a doubt; its sort is unchecked against measurements. Its energy was slow to settle, as La₂O₃'s is without a hole too.", "r²SCAN": -4.22, "HSE06": -4.32, "PBEsol": -4.17}, {"member": "hydroxylated monoclinic HfO₂(-111), with 2.3 terminal OH and 2.3 bridging OH per nm²", "note": "1s of O in Hhfac, bonded to C, and to Hf of the surface; counted from free Hhfac's O bonded to C; its sort is unchecked against measurements", "r²SCAN": -2.09, "HSE06": -2.16, "PBEsol": -2.11}]}, {"quantity": "shift from free Hhfac's O bonded to H and C, in eV", "methods_and_checks": ["Plane-wave PAW DFT in VASP 6.6.1, as the difference of total energies with and without a core hole, corrected on a surface for the hole's periodic images. Each functional takes the same structure, which r²SCAN+rVV10 in our DFT code relaxed, mostly from a learned potential's proposal. Each element's binding energies are tied to one measured line, so the functionals' agreement on their size shows little, and it's their changes between members that test them. The runs have a frozen core, and on our test molecules r²SCAN's 2p shifts of Al, Si, P and S were on average 6 to 7% larger than all-electron PySCF's, by up to 0.6 eV, and some metals' were off by as large a share or more. A small shift whose initial- and final-state parts nearly cancel can be off by a larger one. A member with unlike atoms of an element gives the sort that its note names. Unless the quantity names an element, that atom can be of another element from one member to the next, as the one that binds comes first. Outside metals each face has its own zero, its vacuum level, so a change of binding energy between faces includes that of their potentials, and spectra wouldn't show it as it stands. Members can differ in their site and coverage, and their own records have the known errors."], "members": [{"member": "hydroxylated α-Al₂O₃(0001), with 15.3 bridging OH per nm²", "note": "1s of O in Hhfac (which has no bond to the surface), bonded to H and C; counted from free Hhfac's O bonded to H and C; its own record has a doubt; its sort is unchecked against measurements. Its energy was slow to settle, probably as electrons drifted into a level that the hole pulls down, so every functional's value may include some or all of that transfer. Its values, but for PBEsol's, are from a second start, which stops sooner, with less transfer of electrons, and where a transfer is real the first may be the better.", "HSE06": -1.11, "PBEsol": -1.31}, {"member": "α-cristobalite SiO₂(101) with 4.9 single silanols per nm²", "note": "1s of O in Hhfac (which has no bond to the surface), bonded to H and C; counted from free Hhfac's O bonded to H and C; its sort is unchecked against measurements", "r²SCAN": 0.08, "HSE06": 0.09, "PBEsol": 0.03}, {"member": "hydroxylated wurtzite ZnO(0001), with 5.6 bridging OH per nm²", "note": "1s of O in Hhfac, bonded to H and C, and to Zn of the surface; counted from free Hhfac's O bonded to H and C; its own record has a doubt; its sort is unchecked against measurements", "r²SCAN": -4.45, "HSE06": -4.45, "PBEsol": -4.4}, {"member": "hydroxylated monoclinic ZrO₂(-111), with 4.5 bridging OH per nm²", "note": "1s of O in Hhfac, bonded to H and C, and to Zr of the surface; counted from free Hhfac's O bonded to H and C; its sort is unchecked against measurements", "r²SCAN": -2.33, "HSE06": -2.34, "PBEsol": -2.36}, {"member": "hydroxylated hexagonal La₂O₃(0001), with 10.0 OH per nm²", "note": "1s of O in Hhfac, bonded to H and C, and to La of the surface; counted from free Hhfac's O bonded to H and C; its own record has a doubt; its sort is unchecked against measurements. Its energy was slow to settle, as La₂O₃'s is without a hole too.", "r²SCAN": -4.21, "HSE06": -4.17, "PBEsol": -4.2}, {"member": "hydroxylated monoclinic HfO₂(-111), with 2.3 terminal OH and 2.3 bridging OH per nm²", "note": "1s of O in Hhfac, bonded to H and C; counted from free Hhfac's O bonded to H and C; its sort is unchecked against measurements", "r²SCAN": -1.68, "HSE06": -1.63, "PBEsol": -1.67}]}, {"quantity": "shift from free Hhfac's C bonded to 3 F and C, in eV", "methods_and_checks": ["Plane-wave PAW DFT in VASP 6.6.1, as the difference of total energies with and without a core hole, corrected on a surface for the hole's periodic images. Each functional takes the same structure, which r²SCAN+rVV10 in our DFT code relaxed, mostly from a learned potential's proposal. Each element's binding energies are tied to one measured line, so the functionals' agreement on their size shows little, and it's their changes between members that test them. The runs have a frozen core, and on our test molecules r²SCAN's 2p shifts of Al, Si, P and S were on average 6 to 7% larger than all-electron PySCF's, by up to 0.6 eV, and some metals' were off by as large a share or more. A small shift whose initial- and final-state parts nearly cancel can be off by a larger one. A member with unlike atoms of an element gives the sort that its note names. Unless the quantity names an element, that atom can be of another element from one member to the next, as the one that binds comes first. Outside metals each face has its own zero, its vacuum level, so a change of binding energy between faces includes that of their potentials, and spectra wouldn't show it as it stands. Members can differ in their site and coverage, and their own records have the known errors."], "members": [{"member": "hydroxylated α-Al₂O₃(0001), with 15.3 bridging OH per nm²", "note": "1s of C in Hhfac (which has no bond to the surface), bonded to 3 F and C; counted from free Hhfac's C bonded to 3 F and C (the one at 298.76 eV in r²SCAN, 1.32, 1.34, 1.35 and 1.54 Å from its heavy neighbours); its own record has a doubt; its sort is unchecked against measurements. Its energy was slow to settle, probably as electrons drifted into a level that the hole pulls down, so every functional's value may include some or all of that transfer. Its values, but for PBEsol's, are from a second start, which stops sooner, with less transfer of electrons, and where a transfer is real the first may be the better. Of its like atoms that share a line, only the one with the hole gives the shift. They differ in the gas, so a step to another member can include a change of atom.", "HSE06": -1.0, "PBEsol": -1.14}, {"member": "α-cristobalite SiO₂(101) with 4.9 single silanols per nm²", "note": "1s of C in Hhfac (which has no bond to the surface), bonded to 3 F and C; counted from free Hhfac's C bonded to 3 F and C (the one at 298.76 eV in r²SCAN, 1.32, 1.34, 1.35 and 1.54 Å from its heavy neighbours); its sort is unchecked against measurements. Of its like atoms that share a line, only the one with the hole gives the shift. They differ in the gas, so a step to another member can include a change of atom.", "r²SCAN": 0.02, "HSE06": 0.03, "PBEsol": -0.01}, {"member": "hydroxylated wurtzite ZnO(0001), with 5.6 bridging OH per nm²", "note": "1s of C in Hhfac, bonded to 3 F and C; counted from free Hhfac's C bonded to 3 F and C (the one at 299.11 eV in r²SCAN, 1.34, 1.34, 1.34 and 1.52 Å from its heavy neighbours); its own record has a doubt; its sort is unchecked against measurements. Of its like atoms that share a line, only the one with the hole gives the shift. They differ in the gas, so a step to another member can include a change of atom.", "r²SCAN": -3.94, "HSE06": -3.93, "PBEsol": -3.9}, {"member": "hydroxylated monoclinic ZrO₂(-111), with 4.5 bridging OH per nm²", "note": "1s of C in Hhfac, bonded to 3 F and C; counted from free Hhfac's C bonded to 3 F and C (the one at 298.76 eV in r²SCAN, 1.32, 1.34, 1.35 and 1.54 Å from its heavy neighbours); its sort is unchecked against measurements. Of its like atoms that share a line, only the one with the hole gives the shift. They differ in the gas, so a step to another member can include a change of atom.", "r²SCAN": -1.9, "HSE06": -1.92, "PBEsol": -1.9}, {"member": "hydroxylated hexagonal La₂O₃(0001), with 10.0 OH per nm²", "note": "1s of C in Hhfac, bonded to 3 F and C; counted from free Hhfac's C bonded to 3 F and C (the one at 299.11 eV in r²SCAN, 1.34, 1.34, 1.34 and 1.52 Å from its heavy neighbours); its own record has a doubt; its sort is unchecked against measurements. Its energy was slow to settle, as La₂O₃'s is without a hole too. Of its like atoms that share a line, only the one with the hole gives the shift. They differ in the gas, so a step to another member can include a change of atom.", "r²SCAN": -3.41, "HSE06": -3.39, "PBEsol": -3.37}, {"member": "hydroxylated monoclinic HfO₂(-111), with 2.3 terminal OH and 2.3 bridging OH per nm²", "note": "1s of C in Hhfac, bonded to 3 F and C; counted from free Hhfac's C bonded to 3 F and C (the one at 299.11 eV in r²SCAN, 1.34, 1.34, 1.34 and 1.52 Å from its heavy neighbours); its sort is unchecked against measurements. Of its like atoms that share a line, only the one with the hole gives the shift. They differ in the gas, so a step to another member can include a change of atom.", "r²SCAN": -1.6, "HSE06": -1.58, "PBEsol": -1.6}]}, {"quantity": "C 1s binding energy from the clean face's vacuum level, in eV", "methods_and_checks": ["Plane-wave PAW DFT in VASP 6.6.1, as the difference of total energies with and without a core hole, corrected on a surface for the hole's periodic images. Each functional takes the same structure, which r²SCAN+rVV10 in our DFT code relaxed, mostly from a learned potential's proposal. Each element's binding energies are tied to one measured line, so the functionals' agreement on their size shows little, and it's their changes between members that test them. The runs have a frozen core, and on our test molecules r²SCAN's 2p shifts of Al, Si, P and S were on average 6 to 7% larger than all-electron PySCF's, by up to 0.6 eV, and some metals' were off by as large a share or more. A small shift whose initial- and final-state parts nearly cancel can be off by a larger one. A member with unlike atoms of an element gives the sort that its note names. Unless the quantity names an element, that atom can be of another element from one member to the next, as the one that binds comes first. Outside metals each face has its own zero, its vacuum level, so a change of binding energy between faces includes that of their potentials, and spectra wouldn't show it as it stands. Members can differ in their site and coverage, and their own records have the known errors."], "members": [{"member": "α-cristobalite SiO₂(101) with 4.9 single silanols per nm²", "note": "1s of C in Hhfac (which has no bond to the surface), bonded to O and 2 C; its own record has a doubt; its sort is unchecked against measurements. Its energy was slow to settle, probably as electrons drifted into a level that the hole pulls down, so every functional's value may include some or all of that transfer.", "HSE06": 294.41, "PBEsol": 294.11}, {"member": "hydroxylated wurtzite ZnO(0001), with 5.6 bridging OH per nm²", "note": "1s of C in Hhfac, bonded to O and 2 C, and to O of the surface; its own record has a doubt; its sort is unchecked against measurements", "r²SCAN": 291.5, "HSE06": 291.67, "PBEsol": 291.45}, {"member": "hydroxylated monoclinic ZrO₂(-111), with 4.5 bridging OH per nm²", "note": "1s of C in Hhfac, bonded to O and 2 C, and to O of the surface; its sort is unchecked against measurements", "r²SCAN": 293.47, "HSE06": 293.69, "PBEsol": 293.37}, {"member": "hydroxylated hexagonal La₂O₃(0001), with 10.0 OH per nm²", "note": "1s of C in Hhfac, bonded to O and 2 C, and to O of the surface; its own record has a doubt; its sort is unchecked against measurements. Its energy was slow to settle, as La₂O₃'s is without a hole too.", "r²SCAN": 292.02, "HSE06": 292.18, "PBEsol": 291.94}, {"member": "hydroxylated monoclinic HfO₂(-111), with 2.3 terminal OH and 2.3 bridging OH per nm²", "note": "1s of C in Hhfac, bonded to O and 2 C, and to O of the surface; its sort is unchecked against measurements", "r²SCAN": 294.12, "HSE06": 294.3, "PBEsol": 294.01}]}, {"quantity": "shift from free Hhfac's C bonded to O and 2 C, in eV", "methods_and_checks": ["Plane-wave PAW DFT in VASP 6.6.1, as the difference of total energies with and without a core hole, corrected on a surface for the hole's periodic images. Each functional takes the same structure, which r²SCAN+rVV10 in our DFT code relaxed, mostly from a learned potential's proposal. Each element's binding energies are tied to one measured line, so the functionals' agreement on their size shows little, and it's their changes between members that test them. The runs have a frozen core, and on our test molecules r²SCAN's 2p shifts of Al, Si, P and S were on average 6 to 7% larger than all-electron PySCF's, by up to 0.6 eV, and some metals' were off by as large a share or more. A small shift whose initial- and final-state parts nearly cancel can be off by a larger one. A member with unlike atoms of an element gives the sort that its note names. Unless the quantity names an element, that atom can be of another element from one member to the next, as the one that binds comes first. Outside metals each face has its own zero, its vacuum level, so a change of binding energy between faces includes that of their potentials, and spectra wouldn't show it as it stands. Members can differ in their site and coverage, and their own records have the known errors."], "members": [{"member": "α-cristobalite SiO₂(101) with 4.9 single silanols per nm²", "note": "1s of C in Hhfac (which has no bond to the surface), bonded to O and 2 C; counted from free Hhfac's C bonded to O and 2 C (the one at 294.33 eV in r²SCAN, 1.31, 1.36 and 1.52 Å from its heavy neighbours); its own record has a doubt; its sort is unchecked against measurements. Its energy was slow to settle, probably as electrons drifted into a level that the hole pulls down, so every functional's value may include some or all of that transfer. Of its like atoms that share a line, only the one with the hole gives the shift. They differ in the gas, so a step to another member can include a change of atom.", "HSE06": -0.08, "PBEsol": -0.15}, {"member": "hydroxylated wurtzite ZnO(0001), with 5.6 bridging OH per nm²", "note": "1s of C in Hhfac, bonded to O and 2 C, and to O of the surface; counted from free Hhfac's C bonded to O and 2 C (the one at 294.33 eV in r²SCAN, 1.31, 1.36 and 1.52 Å from its heavy neighbours); its own record has a doubt; its sort is unchecked against measurements", "r²SCAN": -2.82, "HSE06": -2.82, "PBEsol": -2.81}, {"member": "hydroxylated monoclinic ZrO₂(-111), with 4.5 bridging OH per nm²", "note": "1s of C in Hhfac, bonded to O and 2 C, and to O of the surface; counted from free Hhfac's C bonded to O and 2 C (the one at 294.47 eV in r²SCAN, 1.23, 1.43 and 1.54 Å from its heavy neighbours); its sort is unchecked against measurements", "r²SCAN": -1.0, "HSE06": -1.04}, {"member": "hydroxylated hexagonal La₂O₃(0001), with 10.0 OH per nm²", "note": "1s of C in Hhfac, bonded to O and 2 C, and to O of the surface; counted from free Hhfac's C bonded to O and 2 C (the one at 294.33 eV in r²SCAN, 1.31, 1.36 and 1.52 Å from its heavy neighbours); its own record has a doubt; its sort is unchecked against measurements. Its energy was slow to settle, as La₂O₃'s is without a hole too.", "r²SCAN": -2.31, "HSE06": -2.3, "PBEsol": -2.32}, {"member": "hydroxylated monoclinic HfO₂(-111), with 2.3 terminal OH and 2.3 bridging OH per nm²", "note": "1s of C in Hhfac, bonded to O and 2 C, and to O of the surface; counted from free Hhfac's C bonded to O and 2 C (the one at 294.33 eV in r²SCAN, 1.31, 1.36 and 1.52 Å from its heavy neighbours); its sort is unchecked against measurements", "r²SCAN": -0.21, "HSE06": -0.18, "PBEsol": -0.25}]}, {"quantity": "shift from free Hhfac's C bonded to H and 2 C, in eV", "methods_and_checks": ["Plane-wave PAW DFT in VASP 6.6.1, as the difference of total energies with and without a core hole, corrected on a surface for the hole's periodic images. Each functional takes the same structure, which r²SCAN+rVV10 in our DFT code relaxed, mostly from a learned potential's proposal. Each element's binding energies are tied to one measured line, so the functionals' agreement on their size shows little, and it's their changes between members that test them. The runs have a frozen core, and on our test molecules r²SCAN's 2p shifts of Al, Si, P and S were on average 6 to 7% larger than all-electron PySCF's, by up to 0.6 eV, and some metals' were off by as large a share or more. A small shift whose initial- and final-state parts nearly cancel can be off by a larger one. A member with unlike atoms of an element gives the sort that its note names. Unless the quantity names an element, that atom can be of another element from one member to the next, as the one that binds comes first. Outside metals each face has its own zero, its vacuum level, so a change of binding energy between faces includes that of their potentials, and spectra wouldn't show it as it stands. Members can differ in their site and coverage, and their own records have the known errors."], "members": [{"member": "α-cristobalite SiO₂(101) with 4.9 single silanols per nm²", "note": "1s of C in Hhfac (which has no bond to the surface), bonded to H and 2 C; counted from free Hhfac's C bonded to H and 2 C; its sort is unchecked against measurements", "r²SCAN": -0.03, "HSE06": -0.02, "PBEsol": -0.07}, {"member": "hydroxylated wurtzite ZnO(0001), with 5.6 bridging OH per nm²", "note": "1s of C in Hhfac, bonded to H and 2 C; counted from free Hhfac's C bonded to H and 2 C; its own record has a doubt; its sort is unchecked against measurements", "r²SCAN": -4.43, "HSE06": -4.42, "PBEsol": -4.38}, {"member": "hydroxylated monoclinic ZrO₂(-111), with 4.5 bridging OH per nm²", "note": "1s of C in Hhfac, bonded to H and 2 C; counted from free Hhfac's C bonded to H and 2 C; its sort is unchecked against measurements", "r²SCAN": -2.16, "HSE06": -2.1, "PBEsol": -2.16}, {"member": "hydroxylated hexagonal La₂O₃(0001), with 10.0 OH per nm²", "note": "1s of C in Hhfac, bonded to H and 2 C; counted from free Hhfac's C bonded to H and 2 C; its own record has a doubt; its sort is unchecked against measurements. Its energy was slow to settle, as La₂O₃'s is without a hole too.", "r²SCAN": -3.97, "HSE06": -3.97, "PBEsol": -3.93}, {"member": "hydroxylated monoclinic HfO₂(-111), with 2.3 terminal OH and 2.3 bridging OH per nm²", "note": "1s of C in Hhfac, bonded to H and 2 C; counted from free Hhfac's C bonded to H and 2 C; its sort is unchecked against measurements", "r²SCAN": -2.14, "HSE06": -2.11, "PBEsol": -2.13}], "agreement": {"margin": 0.1, "all methods": {"on_each_member's_sign": {"agree": 4, "disagree": 0, "too_close_to_tell": 1}, "on_each_pair's_order": {"agree": 9, "disagree": 0, "too_close_to_tell": 1}}, "HSE06 against r²SCAN": {"on_each_member's_sign": {"agree": 4, "disagree": 0, "too_close_to_tell": 1}, "on_each_pair's_order": {"agree": 9, "disagree": 0, "too_close_to_tell": 1}, "mean_difference": 0.022, "mean_absolute_difference_as_percent_of_the_mean_size": 0.9, "mean_absolute_difference_in_changes_between_members_as_percent_of_their_mean_size": 1.3}, "PBEsol against r²SCAN": {"on_each_member's_sign": {"agree": 4, "disagree": 0, "too_close_to_tell": 1}, "on_each_pair's_order": {"agree": 9, "disagree": 0, "too_close_to_tell": 1}, "mean_difference": 0.012, "mean_absolute_difference_as_percent_of_the_mean_size": 1.1, "mean_absolute_difference_in_changes_between_members_as_percent_of_their_mean_size": 2.1}}}, {"quantity": "shift from the substrate's own line, of a surface atom that the species has changed, in eV", "methods_and_checks": ["Plane-wave PAW DFT in VASP 6.6.1, as the difference of total energies with and without a core hole, corrected on a surface for the hole's periodic images. Each functional takes the same structure, which r²SCAN+rVV10 in our DFT code relaxed, mostly from a learned potential's proposal. Each element's binding energies are tied to one measured line, so the functionals' agreement on their size shows little, and it's their changes between members that test them. The runs have a frozen core, and on our test molecules r²SCAN's 2p shifts of Al, Si, P and S were on average 6 to 7% larger than all-electron PySCF's, by up to 0.6 eV, and some metals' were off by as large a share or more. A small shift whose initial- and final-state parts nearly cancel can be off by a larger one. A member with unlike atoms of an element gives the sort that its note names. Unless the quantity names an element, that atom can be of another element from one member to the next, as the one that binds comes first. Outside metals each face has its own zero, its vacuum level, so a change of binding energy between faces includes that of their potentials, and spectra wouldn't show it as it stands. Members can differ in their site and coverage, and their own records have the known errors."], "members": [{"member": "hydroxylated wurtzite ZnO(0001), with 5.6 bridging OH per nm²", "note": "2p3/2 of surface Zn bonded to 3 O, and to O of the species; its own record has a doubt; its sort is unchecked against measurements. Its polar slab has a field that, by a PBEsol test of one ending, lowers the top's lines against the substrate's own by roughly 0.2 eV, which can be most of a shift.", "r²SCAN": 0.01, "HSE06": 0.03, "PBEsol": -0.05}, {"member": "hydroxylated monoclinic ZrO₂(-111), with 4.5 bridging OH per nm²", "note": "3d5/2 of surface Zr bonded to 6 O, and to O of the species; its sort is unchecked against measurements", "r²SCAN": -0.19, "HSE06": -0.2, "PBEsol": -0.18}, {"member": "hydroxylated hexagonal La₂O₃(0001), with 10.0 OH per nm²", "note": "1s of surface O bonded to 2 La, and to C of the species; its own record has a doubt; its sort is unchecked against measurements. Its energy was slow to settle, as La₂O₃'s is without a hole too.", "r²SCAN": 2.46, "HSE06": 2.51, "PBEsol": 2.28}, {"member": "hydroxylated monoclinic HfO₂(-111), with 2.3 terminal OH and 2.3 bridging OH per nm²", "note": "4f7/2 of surface Hf bonded to 6 O, and to O of the species; its sort is unchecked against measurements", "r²SCAN": 0.06, "HSE06": 0.07, "PBEsol": 0.04}], "agreement": {"margin": 0.1, "all methods": {"on_each_member's_sign": {"agree": 2, "disagree": 0, "too_close_to_tell": 2}, "on_each_pair's_order": {"agree": 5, "disagree": 0, "too_close_to_tell": 1}}, "HSE06 against r²SCAN": {"on_each_member's_sign": {"agree": 2, "disagree": 0, "too_close_to_tell": 2}, "on_each_pair's_order": {"agree": 5, "disagree": 0, "too_close_to_tell": 1}, "mean_difference": 0.0175, "mean_absolute_difference_as_percent_of_the_mean_size": 3.3, "mean_absolute_difference_in_changes_between_members_as_percent_of_their_mean_size": 2.4}, "PBEsol against r²SCAN": {"on_each_member's_sign": {"agree": 2, "disagree": 0, "too_close_to_tell": 2}, "on_each_pair's_order": {"agree": 5, "disagree": 0, "too_close_to_tell": 1}, "mean_difference": -0.0625, "mean_absolute_difference_as_percent_of_the_mean_size": 9.9, "mean_absolute_difference_in_changes_between_members_as_percent_of_their_mean_size": 7.6}}}]}